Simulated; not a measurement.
{"subject": "Segregation of P in place of Ni to the Σ3 (112)[1-10] symmetric tilt boundary of NiAl (CsCl type)", "series": ["Guests in place of Ni at the Σ3 (112)[1-10] symmetric tilt boundary of NiAl (CsCl type), in which the guest changes", "P in place of Ni at the grain boundaries of NiAl (CsCl type), in which the boundary changes"], "method": "Plane-wave PAW r²SCAN, at a cutoff of 480 eV, with no spin–orbit coupling, zero-point energy or entropy. The periodic cell has 176 sites and one guest for every 0.80 nm² of the boundary, 9.5 Å from its images. Its size is fixed, and its second boundary, whose atoms are held, is 13.0 Å away. The learned potential PET-MAD proposed forms at the boundary from 33 starts. r²SCAN relaxed 4 of those forms, mostly the likeliest to be lowest. The perfect crystal, in a cell of 128 sites, was searched likewise. Throughout, the perfect crystal included, the guest replaces one Ni atom. It may prefer another sort of site, which isn't compared here. A guest beside a vacancy wasn't tried, and a large one may lie lower there. Relaxations ran to 0.015 eV/Å, looser than the program's default, on 5 k-points with a Gaussian smearing of 0.25 eV. Each energy is a single point on 29 k-points, at a smearing of 0.15 eV, with a search for lower electronic states, extrapolated to no smearing. In those the program solves a few k-points and interpolates to the rest, which isn't its default, and the search's trials take a coarser mesh. The other cells' meshes are about as dense. The other methods are such single points on r²SCAN's lowest structures, scaled to their own volume of NiAl: PBEsol (360 eV, lengths × 0.9993) and RPBE (360 eV, lengths × 1.0186). Neighbours are an element's atoms up to 1.25 times as far as its nearest. A Bader charge is left out where the program warned that the basins are ill-defined. A segregation energy is a form's energy less that of the guest's lowest form in the perfect crystal, so a negative one means that the boundary binds it. Whether the guest would dissolve or precipitate isn't tested.", "known_errors": "In our tests on 6 cases in conducting compounds, twice the area moved the lowest segregation energy by 0.03 eV on average (3% of the mean size, and at most 0.05 eV), and the change in the work of separation by 0.02 eV on average (2% of the mean size, and at most 0.03 eV). Harder searches on other potentials found a form over 0.05 eV lower, in the bulk or at the boundary, in 1 of 20 random cases, and on the faces in 1 of 20. The wider cells were of NiAl, RuAl and TiN, the searches were in those, ZrN and TaN, and neither had a silicide or an antisite.", "lab_check": "Too few measurements could be compared to pass or fail our segregation energies in conducting compounds. Against the only one, a loosely measured free energy in NiAl, r²SCAN bound the guest too strongly, by 438% of the measured size.", "clean_boundary": {"method": "r²SCAN", "crystal": "CsCl type", "sigma": 3, "disorientation_deg": 60.0, "energy_J_m2": 0.427, "excess_volume_A": 0.12, "work_of_separation_J_m2": 3.9, "roomiest_hole_radius_A": 1.81, "roomiest_hole_radius_in_the_bulk_A": 1.6, "repeat_in_coincidence_cells": 1, "found_by": "A search of 1,011 trials on interatomic potentials, ranked by the learned PET-MAD, varied the grains' slide, the boundary's number of atoms and its repeat, at the crystal's composition. r²SCAN relaxed the lowest candidates, and this is the lowest of those that ended soundly, or the simplest that ties with it."}, "in_the_perfect_crystal": [{"form": "in place of Ni", "r²SCAN": {"site_without_the_guest": {"neighbours": "8 Al at a mean 2.48 Å and 6 Ni at a mean 2.86 Å", "Voronoi_volume_A3": 11.7}, "guest_to_neighbours_A": {"Al": [2.55, 2.55, 2.55, 2.55, 2.55, 2.55, 2.56, 2.56], "Ni": [2.88, 2.89, 2.89, 2.9, 2.9, 2.9]}, "guest_Voronoi_volume_A3": 12.6, "largest_move_of_the_host_A": 0.08, "guest_Bader_charge_e": -2.03}}], "at_the_boundary": [{"form": "in place of Ni, 0.6 Å from the plane", "such_places_per_nm2": 9.96, "r²SCAN": {"site_without_the_guest": {"neighbours": "7 Al at a mean 2.49 Å and 6 Ni at a mean 2.80 Å", "Voronoi_volume_A3": 12.0}, "guest_off_that_site_A": 0.76, "guest_to_neighbours_A": {"Ni": [2.13, 2.43, 2.43], "Al": [2.37, 2.59, 2.59, 2.68, 2.68, 2.76, 2.93]}, "guest_Voronoi_volume_A3": 12.5, "largest_move_of_the_host_A": 0.25, "segregation_energy_eV": -0.8}}, {"form": "in place of Ni, on the plane (the roomiest site)", "such_places_per_nm2": 4.98, "r²SCAN": {"site_without_the_guest": {"neighbours": "8 Al at a mean 2.52 Å and 6 Ni at a mean 2.88 Å", "Voronoi_volume_A3": 12.3}, "guest_off_that_site_A": 0.6, "guest_to_neighbours_A": {"Ni": [2.34, 2.34], "Al": [2.41, 2.41, 2.41, 2.58, 2.58, 2.76]}, "guest_Voronoi_volume_A3": 12.9, "largest_move_of_the_host_A": 0.15, "guest_Bader_charge_e": -1.99, "segregation_energy_eV": -0.11}}, {"form": "in place of Ni, 2.4 Å from the plane", "such_places_per_nm2": 9.96, "r²SCAN": {"site_without_the_guest": {"neighbours": "8 Al at a mean 2.48 Å and 6 Ni at a mean 2.88 Å", "Voronoi_volume_A3": 11.8}, "guest_off_that_site_A": 0.49, "guest_to_neighbours_A": {"Al": [2.37, 2.48, 2.48, 2.52, 2.65, 2.72, 2.72], "Ni": [2.45, 2.46, 2.46]}, "guest_Voronoi_volume_A3": 12.3, "largest_move_of_the_host_A": 0.36, "segregation_energy_eV": -0.02}}, {"form": "in place of Ni, 3.6 Å from the plane (the tightest site)", "such_places_per_nm2": 9.96, "r²SCAN": {"site_without_the_guest": {"neighbours": "8 Al at a mean 2.47 Å and 6 Ni at a mean 2.86 Å", "Voronoi_volume_A3": 11.6}, "guest_to_neighbours_A": {"Al": [2.43, 2.51, 2.52, 2.53, 2.54, 2.61, 2.62, 2.69], "Ni": [2.56, 2.66, 2.67, 3.12, 3.12, 3.13]}, "guest_Voronoi_volume_A3": 12.3, "largest_move_of_the_host_A": 0.22, "guest_Bader_charge_e": -1.99, "segregation_energy_eV": 0.14}}], "lowest_form": {"segregation_energy_eV": {"r²SCAN": -0.8, "PBEsol": -0.76, "RPBE": -0.69}, "agreement": "The methods agree on the sign. In r²SCAN, PBEsol and RPBE the boundary binds the guest. They span 0.11 eV, or 14% of the largest."}, "cohesion": {"method": "The cell is parted at a weak cut, though not the weakest, by 13 Å of vacuum, with a dipole correction, and relaxed. The change in the work of separation is the guest's energy on the faces less that in its lowest form at the boundary (Rice and Wang's measure), so a positive one strengthens it and a negative one embrittles it. This is ideal brittle parting, with no plasticity, and it matters only as far as the guest gathers there. r²SCAN relaxed 3 of the potential's forms on the faces.", "lab_check": "Too few measurements could be compared to pass or fail our changes to cohesion in conducting compounds. r²SCAN had the right sign for 0 of 2 guests that mechanical tests find to strengthen NiAl's boundaries, or for 2 of 2 with the guest left where the cut finds it. No other compound was checked.", "with_the_guest_in_its_lowest_form_on_or_just_under_either_face": {"form": "0.9 Å beyond the outermost plane of a face that ends in Al and Ni, with one Ni site left empty on the other face", "r²SCAN": {"site_without_the_guest": {"neighbours": "5 Al at a mean 2.41 Å and 3 Ni at a mean 2.73 Å"}, "guest_to_neighbours_A": {"Ni": [2.23, 2.23, 2.31], "Al": [2.53, 2.88, 2.88]}, "largest_move_of_the_host_A": 0.16, "guest_Bader_charge_e": -0.76, "change_in_work_function_eV": 0.25, "segregation_energy_eV": -3.37}, "change_in_work_of_separation_eV_per_guest": {"r²SCAN": -2.57, "PBEsol": -2.32, "RPBE": -2.09}, "at_this_coverage": {"r²SCAN": {"J_m2": -0.51, "percent_of_the_clean_work": -13.1}}, "agreement": "The methods agree on the sign. In r²SCAN, PBEsol and RPBE it lowers the work of this parting, which may not be the easiest. They span 0.48 eV, or 19% of the largest."}, "with_the_guest_left_where_that_cut_finds_it": "the same form"}, "structure": {"about": "The lowest form at the boundary, relaxed in r²SCAN, in Å, from the guest outwards. The boundary is normal to z.", "cell": [[8.1, 4.96, 0.0], [-8.1, 4.96, 0.0], [0.0, 0.0, 25.951]], "atoms": "P 0.00 0.00 0.00; Ni -0.01 -0.57 2.06; Al 0.00 2.25 -0.74; Ni 2.03 1.17 0.63; Ni -2.03 1.17 0.64; Al 2.11 -1.34 0.67; Al -2.11 -1.34 0.67; Al 1.98 0.39 -1.76; Al -1.99 0.39 -1.76; Al 0.00 1.96 1.95; Al 0.00 -2.85 -0.69; Al 0.00 -1.23 -2.92; Ni 0.00 1.28 -3.05; Ni 2.06 -2.11 -1.76; Ni -2.07 -2.11 -1.76; Al 0.00 -3.03 1.95; Al 2.04 0.33 3.06; Al -2.05 0.33 3.06; Ni 2.03 2.88 -1.77; Ni -2.04 2.88 -1.77; Ni 4.01 -0.40 -0.63; Ni -4.02 -0.40 -0.63; Ni 2.01 -2.15 3.02; Ni -2.02 -2.15 3.02; Al 2.04 3.68 0.62; Al -2.04 3.68 0.62; Ni 0.00 1.12 4.24; Al 0.00 -1.36 4.29; Ni 4.06 -0.45 1.91; Ni -4.06 -0.45 1.91; Ni 2.00 -0.42 -4.07; Ni -2.01 -0.42 -4.07; Al 4.02 2.04 -0.68; Ni 2.02 2.82 2.97; Al -4.03 2.04 -0.68; Ni -2.02 2.82 2.97; Ni 0.00 4.64 -0.63; Ni 0.00 -3.71 -2.93; Al 0.00 3.75 -2.97; Ni 0.00 4.46 1.89; Al 4.04 1.99 1.95; Al -4.05 1.99 1.95; Al 2.03 2.06 -4.13; Al -2.04 2.06 -4.13; Al 4.05 -1.24 -2.95; Ni 4.05 1.22 -2.95; Al -4.05 -1.24 -2.95; Ni -4.06 1.22 -2.95; Al 0.00 0.39 -5.31; Al 2.02 -2.91 -4.11; Al -2.03 -2.91 -4.11; Al 0.00 3.62 4.20; Ni 0.00 -2.11 -5.26; Ni 0.00 -3.85 4.24; Ni 2.03 -0.50 5.40; Ni -2.04 -0.50 5.40; Ni 4.07 1.15 4.22; Ni -4.08 1.15 4.22; Al 4.05 -1.32 4.20; Al -4.06 -1.32 4.20; Ni 0.00 2.87 -5.29; Al 2.03 1.98 5.36; Al -2.03 1.98 5.37; Ni 6.09 1.20 0.61; Ni -6.10 1.20 0.61; Al 6.06 0.38 -1.77; Al -6.06 0.38 -1.77; Al 2.02 -2.98 5.39; Al -2.02 -2.98 5.39; Al 0.00 0.33 6.57; Al 4.03 0.39 -5.28; Al -4.04 0.39 -5.28; Al 6.08 0.32 3.02; Al -6.09 0.32 3.02; Al 2.02 -1.26 -6.43; Al -2.02 -1.26 -6.43; Ni 2.02 1.23 -6.47; Ni -2.03 1.23 -6.47; Ni 0.00 -2.17 6.57; Ni 4.03 -2.10 -5.27; Ni -4.04 -2.10 -5.27; Al 0.00 -4.56 -5.28; Ni 0.00 2.79 6.52; Ni 6.06 -0.42 -4.12; Ni -6.07 -0.42 -4.12; Ni 0.00 -0.44 -7.62; Al 2.03 3.70 -6.44; Al -2.04 3.70 -6.44; Al 4.05 0.33 6.55; Al -4.06 0.33 6.56; Al 0.00 2.03 -7.63; Ni 4.05 -2.15 6.53; Ni -4.05 -2.15 6.53; Al 0.00 -4.64 6.56; Ni 2.03 1.18 7.73; Ni -2.03 1.18 7.73; Al 2.03 -1.31 7.72; Al -2.03 -1.31 7.72; Ni 6.08 -0.50 5.38; Ni -6.08 -0.50 5.38; Al 0.00 -2.93 -7.62; Ni 4.04 -0.44 -7.61; Ni -4.05 -0.44 -7.61; Al 2.02 3.65 7.71; Al -2.03 3.65 7.71; Ni 0.00 4.51 -7.59; Al 4.05 2.04 -7.62; Al -4.05 2.04 -7.62; Ni 0.00 -0.48 8.89; Ni 6.07 1.23 -6.46; Ni -6.07 1.23 -6.46; Al 2.02 0.37 -8.78; Al -2.03 0.37 -8.78; Al 0.00 2.00 8.89; Ni 2.02 -2.09 -8.76; Ni -2.02 -2.09 -8.76; Al 0.00 -2.96 8.91; Ni 2.03 2.87 -8.76; Ni -2.03 2.87 -8.76; Ni 4.05 -0.47 8.88; Ni -4.06 -0.47 8.88; Ni 6.07 1.18 7.75; Ni -6.08 1.18 7.75; Ni 0.00 4.48 8.89; Al 4.05 2.00 8.89; Al -4.05 2.00 8.89; Al 0.00 -1.29 -9.96; Ni 0.00 1.18 -9.99; Al 2.02 0.35 10.06; Al -2.03 0.35 10.06; Ni 2.03 -2.12 10.04; Ni -2.03 -2.12 10.04; Al 0.00 3.68 -9.95; Ni 2.02 2.84 10.03; Ni -2.03 2.84 10.03; Ni 0.00 -3.78 -9.99; Al 6.08 0.37 -8.78; Al -6.08 0.37 -8.78; Al 4.05 -1.29 -9.96; Al -4.05 -1.29 -9.96; Ni 4.05 1.18 -9.98; Ni -4.05 1.18 -9.98; Ni 2.02 -0.50 -11.08; Ni -2.03 -0.51 -11.08; Al 0.00 -1.30 11.24; Ni 0.00 1.17 11.26; Al 2.02 2.01 -11.03; Al -2.03 2.01 -11.03; Al 2.02 -2.95 -11.03; Al -2.03 -2.95 -11.03; Al 6.07 0.35 10.06; Al -6.08 0.35 10.06; Al 0.00 3.66 11.23; Ni 0.00 -3.79 11.27; Al 4.05 -1.30 11.23; Al -4.05 -1.30 11.23; Ni 4.05 1.17 11.26; Ni -4.05 1.17 11.26; Al 0.00 0.36 -12.34; Ni 0.00 -2.11 -12.34; Ni 2.02 -0.50 12.36; Ni -2.03 -0.51 12.36; Al 2.02 2.01 12.31; Al -2.03 2.01 12.31; Ni 6.07 -0.51 -11.08; Ni -6.08 -0.51 -11.08; Ni 0.00 2.85 -12.34; Al 2.02 -2.95 12.31; Al -2.03 -2.95 12.31; Al 4.05 0.36 -12.34; Al -4.05 0.36 -12.34; Ni 4.05 -2.11 -12.34; Ni -4.05 -2.11 -12.34; Al 0.00 -4.60 -12.34; Ni 6.07 -0.51 12.36; Ni -6.08 -0.51 12.36"}, "run_times": ["relaxations with the learned potential PET-MAD, which propose the guest's sites, 3 runs (128 to 176 atoms): 94 to 251 s each on 16 vCPUs (AMD EPYC, Intel Xeon).", "r²SCAN relaxation, 9 runs (128 to 176 atoms): 86 to 403 s each on 8 vCPUs (AMD EPYC).", "r²SCAN single point, with a search for lower electronic states, in the DFT code, 9 runs (128 to 176 atoms): 30 to 70 s each on one H200.", "PBEsol stresses of the perfect crystal, for its lattice, in the DFT code (2 atoms): 5 s on 16 vCPUs (AMD EPYC).", "PBEsol single point, with a search for lower electronic states, in the DFT code, 3 runs (128 to 176 atoms): 17 to 33 s each on one H200.", "PBEsol single point, with a search for lower electronic states, in the DFT code, 3 runs (128 to 176 atoms): 56 to 456 s each on 16 vCPUs (AMD EPYC).", "RPBE stresses of the perfect crystal, for its lattice, in the DFT code (2 atoms): 7 s on 16 vCPUs (AMD EPYC).", "RPBE single point, with a search for lower electronic states, in the DFT code, 3 runs (128 to 176 atoms): 18 to 32 s each on one H200.", "RPBE single point, with a search for lower electronic states, in the DFT code, 3 runs (128 to 176 atoms): 88 to 394 s each on 16 vCPUs (AMD EPYC).", "r²SCAN relaxation, 3 runs (176 atoms): 12 to 18 s each on one H200.", "r²SCAN relaxation (176 atoms): 15 s on one H100."]}